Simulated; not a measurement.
{"formula": "RbK2H3", "space_group": "Immm", "property": "orbital make-up of the electronic states", "method": {"name": "r²SCAN, with Löwdin's projections of the states", "program": "our DFT code", "known_error": "In our tests on 61 crystals, our DFT code and VASP agreed within 0.05 eV on a centre and 1 point on a share nine times in ten, but another choice of orbitals often changes a share by 10 to 60% of itself, and typically moves a centre by 0.1 eV, or by 0.3 for an early metal's d and 0.7 for a metal's p."}, "notes": ["Our DFT code projects the states on free atoms' orbitals, made orthogonal by Löwdin's method, and our own script averages over energy, so counts and shares are approximate.", "A shell's centre is the mean energy of the middle 80% of its filled states, over all its element's atoms, and its marks are the means around their 10% and 90% points. Its count includes its share of the bonds, so a formally empty shell has one too.", "Energies are from the valence-band top, and states are counted down to −12 eV, or −17 for Rb 4p and K 3p. A shell may have gaps between its marks, so its centre is a mean and needn't be a level. Weight in a distant band can pull a mark far out, and the centre too.", "The shares of the highest filled and the lowest empty state are means over any states that are degenerate with them. Those within 0.3 eV can differ, since a flatter band nearby can outweigh that state.", "These states are calculated without spin–orbit coupling, which would split Rb 4p.", "The remaining notes are on the crystal's structure and ground state.", "The gap in r²SCAN is typically 20 to 30% too narrow, by our tests."], "caution": "Some of these results are doubtful; see the notes after them.", "structure": {"cell": {"a": 4.074, "b": 5.795, "c": 12.265}, "sites": [["Rb", "2a", 0, 0, 0], ["K", "4i", 0, 0, 0.3324], ["H", "2d", 0.5, 0, 0.5], ["H", "4j", 0.5, 0, 0.1754]], "relaxed_in": "r²SCAN", "starting_structure": "a calculated one from the Alexandria database"}, "values": {"filled_shells": {"Rb 4p": {"electrons_per_atom": 6.0, "centre_eV": -10.31, "lower_mark_eV": -10.4, "upper_mark_eV": -10.2}, "K 3p": {"electrons_per_atom": 6.0, "centre_eV": -13.03, "lower_mark_eV": -13.1, "upper_mark_eV": -13.0}, "H 1s": {"electrons_per_atom": 1.6, "centre_eV": -0.37, "lower_mark_eV": -0.9, "upper_mark_eV": -0.1}}, "shares_within_0.3_eV_of_the_valence_band_top_percent": {"H 1s": 91, "the rest": 9}, "shares_within_0.3_eV_of_the_conduction_band_bottom_percent": {"H 1s": 2, "the rest": 98}, "shares_of_the_highest_filled_state_percent": {"H 1s": 95, "the rest": 5}, "shares_of_the_lowest_empty_state_percent": {"the rest": 100}}, "ground_state": {"method": "r²SCAN", "program": "our DFT code", "energy_above_hull_meV_per_atom": 5, "magnetic_order": "none"}, "notes_on_the_results": {"notes": ["The highest energy at which Rb 4p holds most of the states is −10.11 eV, and the next band begins 8.25 eV above that. The highest energy at which K 3p holds most of the states is −12.91 eV, and the next band begins 2.35 eV above that.", "The rest of the states lies in shells that aren't named, such as most elements' outer s, or in no orbital, as between the atoms. At the conduction-band bottom it is so large that the named shells are a poor description. Most metals' empty p shells aren't projected on, so their neighbours' counts and shares take in part of that weight."]}, "run_times": {"this_property": ["Our DFT code, r²SCAN single point with density of states (6 atoms, 7×7×7 k-mesh, 14×14×14 k-mesh for the density of states): 8 s on 16 vCPUs (AMD EPYC)."]}}